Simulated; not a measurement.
{"formula": "KTaO3", "space_group": "Pm-3m", "property": "the optical frequencies, with the atoms that move in each", "method": {"name": "lattice dynamics at Γ, starting from the crystal as relaxed in SCAN", "program": "VASP 6.6.1", "run_in": "SCAN", "as_run": ["VASP calculated the vibrations at Γ from displacements in SCAN, for the relaxed crystal."], "in_general": "The harmonic frequencies at the zone centre of the primitive cell are calculated in the ground state's own method and magnetic order, for a metal or an insulator. They leave out the longitudinal shift, anharmonicity and the rest of the zone, so they can't show that a crystal is stable. Against 15 or more crystals' measurements, r²SCAN's and HSE06's highest frequency was typically 2 or 3% off, more if soft. Our DFT code gives the force constants, or VASP the forces on displaced atoms, from which our own scripts take them. The scripts impose the crystal's symmetry and the acoustic sum rule, and find the modes.", "caveats": ["An imaginary frequency means that in SCAN the crystal would distort along that vibration."]}, "notes": ["VASP calculated the vibrations at Γ from displacements in SCAN, for the relaxed crystal."], "caution": "Some of these results are doubtful; see the notes after them.", "values": {"lowest_optical_vibration_at_Γ_in_cm⁻¹": -118, "highest_vibration_at_Γ_without_the_longitudinal_shift_in_cm⁻¹": 516}, "structure": {"cell": {"a": 3.978}, "sites": [["K", "1a", 0, 0, 0], ["Ta", "1b", 0.5, 0.5, 0.5], ["O", "3c", 0, 0.5, 0.5]], "relaxed_in": "SCAN", "starting_structure": "a measured one from the Crystallography Open Database"}, "notes_on_the_results": {"notes": ["Optical vibrations at Γ in cm⁻¹, each with the element that has the largest share of its kinetic energy: 118i (×3, 73% O), 192 (×3, 84% K), 269 (×3, 100% O), 516 (×3, 100% O). In a polar crystal these are the transverse frequencies.", "An imaginary frequency means that in SCAN the crystal would distort along that vibration. Moving the atoms along the vibration at 118i cm⁻¹ would lower the space group to P4mm, R3m or Amm2, or further, depending on how its components are combined.", "With an imaginary vibration, no element's frequency in step with its copies is given, nor the root mean square of all."]}, "run_times": {"this_calculation": ["VASP, SCAN forces in one displaced cell for Γ phonons, 8 runs (5 atoms, 128 k-points): 21 s to 1.8 min each on 16 vCPUs, summing to 5.7 min."]}}